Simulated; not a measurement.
{"formula": "Sr3CaAl8", "space_group": "R3m", "property": "orbital make-up of the electronic states", "method": {"name": "r²SCAN, with Löwdin's projections of the states", "program": "our DFT code", "known_error": "In our tests on 61 crystals, our DFT code and VASP agreed within 0.05 eV on a centre and 1 point on a share nine times in ten, but another choice of orbitals often changes a share by 10 to 60% of itself, and typically moves a centre by 0.1 eV, or by 0.3 for an early metal's d and 0.7 for a metal's p."}, "notes": ["Our DFT code projects the states on free atoms' orbitals, made orthogonal by Löwdin's method, and our own script averages over energy, so counts and shares are approximate.", "A shell's centre is the mean energy of the middle 80% of its filled states, over all its element's atoms, and its marks are the means around their 10% and 90% points. Its count includes its share of the bonds, so a formally empty shell has one too.", "Energies are from the Fermi level, and states are counted down to −17 eV. A shell may have gaps between its marks, so its centre is a mean and needn't be a level. Weight in a distant band can pull a mark far out, and the centre too.", "Densities of states are of both spins, and are converged to about 5%, except beside narrow peaks and in dips. Those at the Fermi level are averaged over about 0.1 eV, so beside a steep edge they take in its tail.", "The rest of the states lies in shells that aren't named, such as most elements' outer s, or in no orbital, as between the atoms. Most metals' empty p shells aren't projected on, so their neighbours' counts and shares take in part of that weight.", "The empty d shells of Sr and Ca are projected on for the shares, and not for the counts.", "The d shells of Sr and Ca are wide enough to take in part of the neighbours' states, so their weight at the Fermi level can be too high."], "structure": {"cell": {"a": 5.801, "c": 28.342}, "sites": [["Sr", "3a", 0, 0, 0], ["Sr", "3a", 0, 0, 0.1251], ["Sr", "3a", 0, 0, 0.5008], ["Ca", "3a", 0, 0, 0.6252], ["Al", "3a", 0, 0, 0.3128], ["Al", "3a", 0, 0, 0.8126], ["Al", "9b", 0.1666, 0.8334, 0.8971], ["Al", "9b", 0.1671, 0.8329, 0.395]], "relaxed_in": "r²SCAN", "starting_structure": "a calculated one from the Materials Project"}, "values": {"filled_shells": {"Al 3p": {"electrons_per_atom": 2.5, "centre_eV": -2.53, "lower_mark_eV": -6.3, "upper_mark_eV": -0.5}}, "states_at_the_fermi_level_per_eV_per_atom": 0.45, "mean_states_per_eV_per_atom_in_ranges_from_the_fermi_level": {"−1.5 to 0 eV": 0.52, "−0.3 to 0 eV": 0.56, "0 to 0.3 eV": 0.39, "0 to 1.5 eV": 0.38}, "shares_at_the_fermi_level_percent": {"Al 3p": 53, "Sr 4d": 24, "Ca 3d": 7, "the rest": 15}, "states_at_the_fermi_level_per_eV_per_atom_of_its_element": {"Sr 4d": 0.44, "Ca 3d": 0.39, "Al 3p": 0.36}}, "ground_state": {"method": "r²SCAN", "program": "our DFT code", "energy_above_hull_meV_per_atom": 19, "magnetic_order": "none"}, "notes_on_the_results": {"notes": ["Within 1.5 eV of the Fermi level the density of states, per eV and atom and averaged over about 0.1 eV, is highest (0.66) at −1.45 eV. It stays above half of that from −2.53 to +0.88 eV, which reaches beyond those 1.5 eV. Within 1.5 eV of the Fermi level it is lowest (0.18) at +1.10 eV."]}, "run_times": {"this_property": ["Our DFT code, r²SCAN single point with density of states, 2 runs (12 atoms, 7×7×7 k-mesh, 13×13×13 k-mesh for the density of states): 31 to 46 s each on 16 vCPUs (AMD EPYC).", "Of these, the runs added for the analysis of the shells (methods run: r²SCAN) used 12 vCPU-minutes.", "Of these, the runs added for the analysis of the Fermi level (methods run: r²SCAN) used 8.3 vCPU-minutes.", "A calculation may also rest on runs that weren't added for it."]}}